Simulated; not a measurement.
{"formula": "BaTiO3", "space_group": "R3m", "property": "Seebeck coefficient against doping and temperature", "of": {"carriers": "holes"}, "method": {"name": "Boltzmann equation at a constant relaxation time, on r²SCAN's bands with spin–orbit coupling", "program": "The DFT code and BoltzTraP2 26.3.1", "known_error": "In our only tests with gaps over 1 eV in r²SCAN, on three oxides and TiCoSb, whose gaps reach 2.2 eV, it fell short of all 14 measured coefficients, typically by a third."}, "notes": ["BoltzTraP2 interpolated the bands from 316 k-points that symmetry leaves distinct, and misses further points near the edges by about 1 meV.", "Each mass is that of one parabolic band with as many holes and the same conductivity or Seebeck coefficient.", "The values without an axis are for grains of all orientations side by side.", "While one sign of carrier conducts, the coefficient depends on how the relaxation time changes with energy, and not on its length. The second set of values has scattering in proportion to the density of states, which in doped crystals missed measurements by more, nearly always falling short, and sometimes had the wrong sign.", "Doping only moves the Fermi level in the static crystal's bands, which is crude at 10²¹ per cm³. Phonon drag and polarons are left out, and whether the crystal can be so doped or so heated isn't calculated.", "The remaining notes are on the crystal's structure and ground state.", "The gap in r²SCAN is typically 20 to 30% too narrow, by our tests."], "caution": "Some of these results are doubtful; see the notes after them.", "values": {"net_doping_per_cm3": [1e+18, 1e+19, 1e+20, 1e+21], "seebeck_coefficient_microvolt_per_K": {"300 K": [747, 549, 353, 165], "600 K": [820, 621, 423, 227], "900 K": [859, 660, 462, 265]}, "seebeck_coefficient_with_scattering_by_density_of_states_microvolt_per_K": {"300 K": [665, 468, 281, 139], "600 K": [788, 589, 393, 206], "900 K": [833, 635, 437, 242]}, "seebeck_coefficient_by_axis_microvolt_per_K": {"a": {"300 K": [746, 548, 352, 165], "600 K": [819, 621, 423, 226], "900 K": [858, 660, 461, 264]}, "c": {"300 K": [749, 551, 354, 165], "600 K": [820, 622, 424, 228], "900 K": [860, 662, 464, 266]}}, "conductivity_over_relaxation_time_1e18_per_ohm_m_s": {"300 K": [0.014, 0.14, 1.4, 13], "600 K": [0.013, 0.13, 1.3, 13], "900 K": [0.013, 0.13, 1.3, 13]}, "conductivity_over_relaxation_time_by_axis_1e18_per_ohm_m_s": {"a": {"300 K": [0.013, 0.13, 1.3, 13], "600 K": [0.013, 0.13, 1.3, 13], "900 K": [0.012, 0.12, 1.2, 12]}, "c": {"300 K": [0.014, 0.14, 1.4, 14], "600 K": [0.013, 0.13, 1.3, 13], "900 K": [0.013, 0.13, 1.3, 13]}}, "fermi_level_below_the_valence_band_top_eV": {"300 K": [-0.15, -0.09, -0.02, 0.05], "600 K": [-0.36, -0.24, -0.12, 0.01], "900 K": [-0.59, -0.41, -0.23, -0.04]}, "conductivity_mass_in_electron_masses": {"300 K": [2.1, 2.1, 2.1, 2.1], "600 K": [2.1, 2.1, 2.2, 2.2], "900 K": [2.2, 2.2, 2.2, 2.3]}, "seebeck_mass_in_electron_masses": {"300 K": [7.1, 7.2, 7.2, 7.0], "600 K": [6.3, 6.3, 6.2, 6.0], "900 K": [5.6, 5.6, 5.6, 5.5]}, "highest_power_factor_over_relaxation_time_1e10_W_per_m_K2_s": {"300 K": 37, "600 K": 67, "900 K": 88}, "doping_at_that_power_factor_per_cm3": {"300 K": 1e+21, "600 K": 1e+21, "900 K": 1e+21}, "seebeck_coefficient_at_that_power_factor_microvolt_per_K": {"300 K": 165, "600 K": 227, "900 K": 265}, "gap_of_these_bands_eV": 2.85}, "structure": {"cell": {"a": 5.68, "c": 6.994}, "sites": [["Ba", "3a", 0, 0, 0], ["Ti", "3a", 0, 0, 0.4866], ["O", "9b", 0.1635, 0.8365, 0.3496]], "relaxed_in": "r²SCAN", "starting_structure": "a measured one from the Crystallography Open Database"}, "ground_state": {"method": "r²SCAN", "program": "dft", "energy_above_hull_meV_per_atom": 0, "magnetic_order": "none"}, "notes_on_the_results": {"notes": ["The bands have a gap of 2.85 eV, against a gap of 2.87 eV without spin–orbit coupling.", "Within 0.3 eV of their top, the valence bands have maxima at the zone-boundary point k = (0, 0, 1.5) (one valley) and at the zone-boundary point k = (0, 0, 1.5) (one valley, shared by 2 bands, 0.02 eV lower). Here k is in the reciprocal axes of the conventional cell. Valleys with a barrier of under 15 meV between them count as one.", "The highest power factor is sought among the dopings of 10¹⁷ to 10²¹ per cm³ that give the coefficient the carriers' own sign, and leave the Fermi level within 0.5 eV of the gap. At 300, 600 and 900 K it is still rising at one of those limits."]}, "run_times": {"this_property": ["r²SCAN+SOC single point with band energies (5 atoms, 128 k-points, bands at 85 k-points): 41 s on 4 vCPUs (AMD EPYC).", "r²SCAN+SOC single point with band energies (5 atoms, 128 k-points, bands at 271 k-points): 16 s on 16 vCPUs (AMD EPYC).", "BoltzTraP2, band interpolation and Boltzmann transport (5 atoms, 14 bands, 316 irreducible k-points): 9 s on 4 vCPUs (AMD EPYC).", "BoltzTraP2, band interpolation and search for valleys (5 atoms, 14 bands, 316 irreducible k-points): 4 s on 4 vCPUs (AMD EPYC).", "Together these used 7.9 vCPU-minutes."]}}